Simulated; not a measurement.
{"formula": "Tl3Ce2BiS6", "space_group": "C2/m", "property": "orbital make-up of the electronic states", "method": {"name": "r²SCAN+rVV10, with Löwdin's projections of the states", "program": "our DFT code", "known_error": "In our tests on 61 crystals, our DFT code and VASP agreed within 0.05 eV on a centre and 1 point on a share nine times in ten, but another choice of orbitals often changes a share by 10 to 60% of itself, and typically moves a centre by 0.1 eV, or by 0.3 for an early metal's d and 0.7 for a metal's p."}, "notes": ["Our DFT code projects the states on free atoms' orbitals, made orthogonal by Löwdin's method, and our own script averages over energy, so counts and shares are approximate.", "A shell's centre is the mean energy of the middle 80% of its filled states, over all its element's atoms, and its marks are the means around their 10% and 90% points. Its count includes its share of the bonds, so a formally empty shell has one too.", "Energies are from the valence-band top, and states are counted down to −12 eV, or −17 for Tl 6s, Tl 6p, Ce 5d, Bi 6s, Bi 6p and S 3p. A shell may have gaps between its marks, so its centre is a mean and needn't be a level. Weight in a distant band can pull a mark far out, and the centre too.", "The shares of the highest filled and the lowest empty state are means over any states that are degenerate with them. Those within 0.3 eV can differ, since a flatter band nearby can outweigh that state.", "The rest of the states lies in shells that aren't named, such as most elements' outer s, or in no orbital, as between the atoms. Most metals' empty p shells aren't projected on, so their neighbours' counts and shares take in part of that weight.", "The d shell of Ce is wide enough to take in part of the neighbours' states, so its weight in the filled states can be too high.", "These states are calculated without spin–orbit coupling, which would split Bi 6p, Ce 4f and Tl 6p, and could mix or swap the make-up of the band edges.", "The remaining notes are on the crystal's structure and ground state.", "r²SCAN leaves the 4f electron of trivalent Ce at the Fermi level, which can make an insulator a metal. A partly filled 4f shell has several states in r²SCAN, and a calculation can end in one that is up to 0.1 eV per atom above the lowest.", "The ground state's two gaps alone don't show whether spin–orbit coupling has inverted the bands.", "Beside the open 4f shell of trivalent Ce, Eu or Yb, the gap in r²SCAN+rVV10 usually opens at the 4f levels, and was 4 to 8 times too narrow in our tests on five oxides.", "With spin–orbit coupling a gap in r²SCAN+rVV10 is usually too narrow, unless the bands are inverted, so it needn't be nearer the real one than the gap without.", "r²SCAN+rVV10 can choose the wrong magnetic order, or give one to a crystal that really has none."], "caution": "The crystal's structure or ground state is in some doubt; see the notes after the results.", "values": {"filled_shells": {"Tl 6s": {"electrons_per_atom": 1.9, "centre_eV": -5.34, "lower_mark_eV": -6.7, "upper_mark_eV": -1.9}, "Tl 6p": {"electrons_per_atom": 0.9, "centre_eV": null, "lower_mark_eV": null, "upper_mark_eV": -2.7}, "Ce 5d": {"electrons_per_atom": 1.7, "centre_eV": null, "lower_mark_eV": null, "upper_mark_eV": -2.1}, "Ce 4f": {"electrons_per_atom": 1.2, "centre_eV": -0.28, "lower_mark_eV": -2.5, "upper_mark_eV": 0.0}, "Bi 6s": {"electrons_per_atom": 1.9, "centre_eV": -11.14, "lower_mark_eV": -14.2, "upper_mark_eV": -4.0}, "Bi 6p": {"electrons_per_atom": 2.1, "centre_eV": null, "lower_mark_eV": null, "upper_mark_eV": -3.5}, "S 3p": {"electrons_per_atom": 4.6, "centre_eV": -3.22, "lower_mark_eV": -5.2, "upper_mark_eV": -2.0}}, "shares_within_0.3_eV_of_the_valence_band_top_percent": {"Ce 4f": 99}, "shares_within_0.3_eV_of_the_conduction_band_bottom_percent": {"Tl 6p": 36, "Ce 4f": 20, "Bi 6p": 19, "Ce 5d": 7, "S 3p": 6, "the rest": 11}, "shares_of_the_highest_filled_state_percent": {"Ce 4f": 99}, "shares_of_the_lowest_empty_state_percent": {"Tl 6p": 42, "Bi 6p": 23, "Ce 4f": 12, "Ce 5d": 6, "S 3p": 4, "the rest": 13}}, "structure": {"cell": {"a": 7.212, "b": 12.489, "c": 7.755, "beta": 108.06}, "sites": [["Tl", "2a", 0, 0, 0], ["Tl", "4g", 0, 0.3323, 0], ["Ce", "4h", 0, 0.1666, 0.5], ["Bi", "2d", 0, 0.5, 0.5], ["S", "4i", 0.2383, 0, 0.7097], ["S", "8j", 0.235, 0.3342, 0.7076]], "relaxed_in": "r²SCAN+rVV10", "starting_structure": "a calculated one from the Alexandria database"}, "ground_state": {"method": "r²SCAN+rVV10", "program": "our DFT code", "energy_above_hull_meV_per_atom": 1, "magnetic_order": "antiferromagnetic", "kind_of_order_is_decided_in_this_method": false}, "notes_on_the_results": {"notes": ["Part of Tl 6p lies far down, among the s bands, which pull its lower mark down to −13.2 eV, and can pull its centre too, which comes out at −5.28 eV, so neither is given as a value.", "Part of Ce 5d lies far down, among the s bands, which pull its lower mark down to −13.1 eV, and can pull its centre too, which comes out at −4.65 eV, so neither is given as a value.", "Part of Bi 6p lies far down, among the s bands, which pull its lower mark down to −12.2 eV, and can pull its centre too, which comes out at −5.32 eV, so neither is given as a value.", "The remaining notes are on the crystal's structure and ground state.", "The magnetic order is undecided, since the lowest states are too close to rank with confidence.", "The gap depends on the order: in r²SCAN+rVV10 and on the same k-points, another state, with a net moment of 2.0 μB per formula unit, has a gap that is 0.07 eV narrower."]}, "run_times": {"this_property": ["Our DFT code, r²SCAN+rVV10 single point with density of states (12 atoms, 100 k-points, 648-point k-mesh for the density of states, spin-polarised): 4.5 min on 16 vCPUs (Intel Xeon)."]}}